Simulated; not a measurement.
{"formula": "Na2Al2Si3O10·3H2O", "space_group": "Cc", "property": "band gap under pressure", "method": {"name": "r²SCAN, from cells of slightly less and more volume with the shape and atoms relaxed, at 0 K", "program": "dft", "known_error": "In our tests of r²SCAN on nine mostly stiff crystals without moments, the gap's dE/d ln V was on average 1.0 eV from the measured one and its dE/dP 7 meV per GPa, though a soft crystal's error per GPa can be many times that."}, "notes": ["The remaining notes are on the crystal's structure and ground state.", "The gap in r²SCAN is typically 20 to 30% too narrow, by our tests."], "caution": "The crystal's structure or ground state is in some doubt; see the notes after the results.", "structure": {"cell": {"a": 6.478, "b": 19.244, "c": 9.928, "beta": 111.26}, "sites": [["Na", "4a", 0, 0.1211, 0], ["Na", "4a", 0.176, 0.3289, 0.6725], ["Al", "4a", 0.1821, 0.2155, 0.432], ["Al", "4a", 0.2784, 0.0411, 0.6108], ["H", "4a", 0.1068, 0.459, 0.5221], ["H", "4a", 0.3129, 0.4719, 0.6573], ["H", "4a", 0.3568, 0.1368, 0.8958], ["H", "4a", 0.3217, 0.2113, 0.9424], ["H", "4a", 0.5784, 0.4875, 0.352], ["H", "4a", 0.3695, 0.5032, 0.3825], ["Si", "4a", 0.0637, 0.3302, 0.2071], ["Si", "4a", 0.3267, 0.3649, 0.9982], ["Si", "4a", 0.3644, 0.0803, 0.3315], ["O", "4a", 0.0158, 0.0778, 0.5526], ["O", "4a", 0.1228, 0.3979, 0.8605], ["O", "4a", 0.2016, 0.2974, 0.3637], ["O", "4a", 0.3205, 0.1623, 0.9692], ["O", "4a", 0.2254, 0.1503, 0.3248], ["O", "4a", 0.2449, 0.4371, 0.5824], ["O", "4a", 0.2334, 0.3404, 0.1207], ["O", "4a", 0.2661, 0.0414, 0.1783], ["O", "4a", 0.3581, 0.0288, 0.4598], ["O", "4a", 0.4617, 0.0969, 0.735], ["O", "4a", 0.365, 0.2215, 0.6121], ["O", "4a", 0.4248, 0.4727, 0.3253], ["O", "4a", 0.4096, 0.2976, 0.931]], "relaxed_in": "r²SCAN", "starting_structure": "a calculated one from the Materials Project"}, "values": {"gap_slope_with_pressure_meV_per_GPa": 94.2, "gap_slope_with_log_volume_eV": -4.51, "least_direct_gap_slope_with_log_volume_eV": -4.38, "hydrostatic_bulk_modulus_GPa": 47.9}, "ground_state": {"method": "r²SCAN", "program": "dft", "energy_above_hull_meV_per_atom": 28, "band_gap_eV": 5.3, "magnetic_order": "none"}, "notes_on_the_results": {"notes": ["With 2% less and more volume (steps of 0.02 in ln V), and the shape and atoms relaxed, the pressure changes by +1.02 and −0.89 GPa, which is a bulk modulus of 47.9 GPa. Each 1% of volume changes a by 0.18%, b by 0.22% and c by 0.51%, and the angles too.", "The r²SCAN gap changes by +89 meV when squeezed and by −91 meV when stretched, so dE/d ln V is −4.51 eV and dE/dP is 94.2 meV per GPa.", "The least direct gap changes by +88 meV when squeezed and by −87 meV when stretched, so its dE/d ln V is −4.38 eV and its dE/dP is 91.5 meV per GPa.", "The remaining notes are on the crystal's structure and ground state.", "The crystal's relaxation moved far from the starting structure."]}, "run_times": {"this_property": ["r²SCAN relaxation in a fixed cell, 7 runs (52 atoms, 80 k-points): from 81 s (3 steps) to 6.0 min (7 steps) on 16 vCPUs (Intel Xeon), summing to 18 min.", "r²SCAN single point with band energies, 3 runs (52 atoms, 20 k-points, bands at 52 k-points): 29 to 52 s each on 16 vCPUs, summing to 2.2 min.", "Together these used 5.3 vCPU-hours."]}}